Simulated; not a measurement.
{"formula": "Mg6Rh5Ga", "space_group": "Immm", "property": "Bader charges", "method": {"name": "r²SCAN, with Bader's analysis of the density", "program": "our DFT code", "known_error": "In our tests on over 100 crystals, our DFT code's and VASP's mean charges of an element differed by 0.01 e in the median, and by about 0.3 e at most, in perchlorates, where our DFT code's match a calculation with all the electrons."}, "notes": ["Sites are numbered by element in the order of the structure's list, and are given only where an element's atoms differ by 0.05 e or more.", "A Bader charge is not an oxidation state: in a salt it's usually smaller, and in an alloy it also counts how the atoms share the space.", "Our own script averages the atoms' charges, and gives any maximum of the density on a bond between two like atoms of a non-metal or metalloid to those atoms.", "Electrons between the atoms, as in an electride, count as an atom's unless the density has a maximum there."], "values": {"mean_charges_e": {"Mg": 1.58, "Rh": -1.76, "Ga": -0.68}, "charges_of_unlike_sites_e": {"Rh1": -1.79, "Rh2": -1.82, "Rh3": -1.69}, "mean_basin_volumes_Å3": {"Mg": 5.2, "Rh": 25.6, "Ga": 21.1}}, "structure": {"cell": {"a": 4.349, "b": 6.411, "c": 12.954}, "sites": [["Mg", "4g", 0, 0.2257, 0], ["Mg", "8l", 0, 0.2622, 0.3269], ["Rh", "2b", 0, 0.5, 0.5], ["Rh", "4i", 0, 0, 0.1695], ["Rh", "4j", 0.5, 0, 0.3491], ["Ga", "2c", 0.5, 0.5, 0]], "relaxed_in": "r²SCAN", "starting_structure": "a calculated one from the Alexandria database"}, "ground_state": {"method": "r²SCAN", "program": "our DFT code", "energy_above_hull_meV_per_atom": 47, "magnetic_order": "none"}, "run_times": {"this_property": ["Our DFT code, r²SCAN single point with Bader charges (12 atoms, 480 k-points): 37 s on 4 vCPUs (AMD EPYC)."]}}